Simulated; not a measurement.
{"formula": "Ba3Sn5", "space_group": "Cmcm", "property": "pair of antisites", "of": {"defect": "Ba and Sn on each other's sites", "ends_as": "another defect, in which an exchanged atom lies far from the site that it was given", "charge": 0}, "method": {"name": "r²SCAN supercell, relaxed in a fixed cell", "program": "dft", "known_error": "It wasn't checked against measurement; in our tests larger cells changed it by up to 0.52 eV, and may change it by more where the two atoms aren't neighbours or leave their sites."}, "notes": ["Two nearby atoms of unlike elements, from among Ba and Sn, were exchanged in a supercell of 48 atoms that repeats every 11.1 Å, and all atoms were relaxed in the fixed cell.", "An element's sites are numbered in the order in which the structure lists them.", "The values leave out spin–orbit coupling."], "values": {"energy_to_exchange_two_nearby_atoms_eV": 1.31}, "structure": {"cell": {"a": 11.116, "b": 9.123, "c": 11.231}, "sites": [["Ba", "4c", 0, 0.1506, 0.25], ["Ba", "8e", 0.2946, 0, 0], ["Sn", "4c", 0, 0.5542, 0.25], ["Sn", "8f", 0, 0.194, 0.5618], ["Sn", "8g", 0.1906, 0.7876, 0.25]], "relaxed_in": "r²SCAN", "starting_structure": "a measured one from the Crystallography Open Database"}, "ground_state": {"method": "r²SCAN", "program": "dft", "energy_above_hull_meV_per_atom": 11, "magnetic_order": "none"}, "notes_on_the_results": {"notes": ["The cheapest pair is Ba1–Sn1 (3.68 Å), whose exchange takes 1.31 eV.", "The exchanged Ba ends 1.5 Å from the site that it was given, so the energy is that of what the swap turns into, and not of a plain pair of antisites. The distances that shorten by 0.4 Å or more, to under 3.6 Å, are 2 Ba–Sn from 4.21 to 3.57 Å, 2 Sn–Sn from 3.79 to 3.04 Å and 2 Sn–Sn from 3.93 to 3.09 Å. In all, 1 Sn and 1 Ba move by 1.4 to 1.5 Å.", "A learned potential (PET-OMat) gave DFT its first guesses, and found no other low minimum by pushing the atoms around this pair, leaving aside any in which it goes back. Also relaxed: Ba1–Sn3 (3.66 Å), 0.95 eV higher; Ba2–Sn1 (3.65 Å), 0.95 eV higher; Ba1–Sn2 (3.52 Å), 1.05 eV higher; Ba2–Sn3 (3.60 Å), 1.19 eV higher. That comparison is only on the relaxation's coarser k-points. Further pairs were relaxed only with that potential, which puts Ba1–Sn2 (3.79 Å), Ba2–Sn2 (3.79 Å), Ba2–Sn3 (3.85 Å) and 2 more higher, though it can misrank them."]}, "run_times": {"this_property": ["The learned potential PET-OMat, relaxations of a supercell with an antisite pair (48 atoms, 10 defect positions): 48 s on 16 vCPUs (AMD EPYC).", "r²SCAN relaxation in a fixed cell, 6 runs (48 atoms, 15 k-points): from 55 s (5 steps) to 1.8 min (10 steps) on 16 vCPUs (AMD EPYC), summing to 7.5 min.", "r²SCAN single point, 2 runs: 24 s (16 atoms, 360 k-points) and 2.1 min (48 atoms, 120 k-points) on 16 vCPUs (AMD EPYC).", "r²SCAN single point (16 atoms, 45 k-points): 16 s on 4 vCPUs (AMD EPYC).", "Together these used 2.9 vCPU-hours.", "Its runs, timed or not, include those on the perfect crystal."]}}